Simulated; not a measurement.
{"formula": "BaZrS3", "space_group": "Pnma", "property": "the electronic and static permittivities, Born charges and optical vibrations at Γ", "method": {"name": "the dielectric response, starting from the crystal as relaxed in r²SCAN+D4", "program": "our DFT code", "run_in": "r²SCAN+D4", "as_run": ["Our DFT code calculated the response to a field by perturbation theory in r²SCAN, and the vibrations at Γ from displacements in r²SCAN+D4, for the relaxed crystal."], "by_quantity": ["birefringence: r²SCAN, of the electrons alone, at long wavelengths; in size", "electronic permittivity: r²SCAN", "refractive index: r²SCAN, of the electrons alone, at long wavelengths"], "in_general": "Perturbation theory gives the electronic permittivity and, except in most magnets, the Born charges. Where it can't take the ground state's functional, another stands in. Harmonic vibrations give the ions' part. Against measurements, r²SCAN's electronic permittivity was typically 5% off (HSE06's 2%), at worst 31% high or 66% low, and the top frequency 3%. Across 120 crystals, r²SCAN's static permittivity was typically 4% off below 20, and 21% above. Our DFT code gives the electrons' response and force constants. A repeat uses VASP. Our own scripts take slopes where runs give only forces or Berry phases, impose symmetry and sum rules, find the modes, and apply Gonze and Lee's formulas.", "caveats": ["In our tests r²SCAN's ε∞ was 7% above measurement in GaAs, but 29% in Cu₂O, whose band edge has d states."]}, "notes": ["Our DFT code calculated the response to a field by perturbation theory in r²SCAN, and the vibrations at Γ from displacements in r²SCAN+D4, for the relaxed crystal."], "caution": "Some of these results are doubtful; see the notes after them.", "structure": {"cell": {"a": 7.11, "b": 10.001, "c": 7.019}, "sites": [["Ba", "4c", 0.0469, 0.25, 0.4901], ["Zr", "4a", 0, 0, 0], ["S", "4c", 0.4945, 0.25, 0.5634], ["S", "8d", 0.2108, 0.5331, 0.7109]], "relaxed_in": "r²SCAN+D4", "starting_structure": "a calculated one from the Materials Project"}, "values": {"electronic_permittivity": "8.25 (in r²SCAN)", "static_permittivity": 66.4, "refractive_index": "2.872 (in r²SCAN)", "birefringence": "0.023 (in r²SCAN)", "lowest_optical_vibration_at_Γ_in_cm⁻¹": 53, "highest_vibration_at_Γ_without_the_longitudinal_shift_in_cm⁻¹": 426, "highest_vibration_at_Γ_with_the_longitudinal_shift_in_cm⁻¹": 426}, "notes_on_the_results": {"notes": ["Electronic permittivity ε∞, with the ions held: 8.27 along a, 8.30 along b and 8.17 along c, with a mean of 8.25. Well below the gap and above the vibrations, the mean gives a refractive index of 2.872, and the birefringence is 0.023. In r²SCAN, whose gaps are usually too narrow, the least direct gap is only 1.35 eV, so the index and the figures that follow from it may be too large. In our tests r²SCAN's ε∞ was 7% above measurement in GaAs, but 29% in Cu₂O, whose band edge has d states.", "Born charges in e, as means over directions: Ba +2.69, Zr +7.54, S1 −3.42 (principal values −6.15, −2.19 and −1.92), S2 −3.41 (principal values −6.06, −2.11 and −2.04).", "Static permittivity, with the ions free and the cell held: 62.1 along a, 67.2 along b and 70.0 along c, with a mean of 66.4. Of the 58.2 that the ions add to the mean, 10.1 comes from the vibration at 69 cm⁻¹ (kinetic energy 69% Zr and 25% Ba), 9.06 from that at 113 cm⁻¹ (74% S, 14% Ba and 13% Zr) and 8.66 from that at 113 cm⁻¹ (70% S and 26% Ba). The lowest vibration that adds 0.1 or more is at 54 cm⁻¹ (85% Zr), and adds 6.07. The polar vibrations' mean frequency, weighted by what each adds and taken over inverse squares, is 85 cm⁻¹.", "Optical vibrations at Γ, without the longitudinal shift, run from 53 to 426 cm⁻¹, and number 57. The lowest one's kinetic energy is 52% Ba, 33% Zr and 15% S, and the highest one's 100% S. With the field that a long polar wave brings, the polar vibrations reach 396 cm⁻¹ at most, so the highest frequency is still the 426 of one that isn't polar."], "on_the_method": {"caveats": ["In r²SCAN, whose gaps are usually too narrow, the least direct gap is only 1.35 eV, so the index and the figures that follow from it may be too large."]}}, "run_times": {"this_calculation": ["Our DFT code, r²SCAN+D4 finite-difference Γ-point phonons with their ground state (20 atoms, 75 k-points): 6.2 min on 16 vCPUs (Intel Xeon).", "Our DFT code, r²SCAN DFPT permittivity and Born charges with their ground state (20 atoms, 75 k-points, 180-point k-mesh for the density and further k-points of its own for the field's response): 3.2 min on 16 vCPUs (Intel Xeon).", "Together these used 2.5 vCPU-hours."]}}